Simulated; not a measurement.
{"formula": "CuScO2", "space_group": "R-3m", "property": "point defect", "of": {"defect": "Zr on Sc's site"}, "method": {"name": "DD-RSH-CAM supercell at one k-point, with the atoms held where r²SCAN left them after a search in PBEsol, and corrected for its size", "program": "VASP 6.6.1, with our DFT code for the band gap and the permittivities, and pydefect 0.10.1 for the correction", "known_error": "Seventeen donors' levels were 0.19 eV from measured ones on average, but the six deeper than 0.1 eV were 0.4 off and the worst 1.7."}, "notes": ["Charges from +1 to −1 were calculated, in a supercell of 60 atoms whose images lie 9.6 Å apart. There, at one mean-value k-point, away from Γ, VASP relaxed eight defect structures with PBEsol, and then, with r²SCAN, the best at each charge that the defect held. A relaxation stops, often at its first step in the second functional, once it is predicted to gain under 4 meV more in the first or 8 meV in the second, and that gain is counted. One that runs out of steps may have up to 50 meV left. The size correction (after Kumagai and Oba) uses a static permittivity of 8.0 to 14.8 by axis.", "Where Zr has a partly filled d or f shell, its levels are less sure, since its structures and spins are r²SCAN's, and a hybrid too can misplace such a shell.", "Only the nearest neighbours are listed, so longer bonds may be left out.", "The remaining notes are on the crystal's structure and ground state.", "r²SCAN binds monovalent Cu in oxides too weakly against divalent Cu and the metal, by about 0.1 eV for each Cu atom in our test against measurement. So it makes Cu₂O unstable against CuO and Cu, though the real one is stable.", "r²SCAN puts Cu's and Ag's filled d levels too high, so such a compound's gap is typically 0.8 to 1.5 eV too narrow, and can close."], "values": {"host_band_gap_eV": 4.61, "stable_charges": [1, -1], "transition_levels": [{"charges": "+1/-1", "above_valence_band_eV": 3.54, "below_conduction_band_eV": 1.07}]}, "structure": {"cell": {"a": 3.216, "c": 17.031}, "sites": [["Cu", "3a", 0, 0, 0], ["Sc", "3b", 0, 0, 0.5], ["O", "6c", 0, 0, 0.107]], "relaxed_in": "r²SCAN", "starting_structure": "a measured one from the Crystallography Open Database"}, "ground_state": {"method": "r²SCAN", "program": "our DFT code", "energy_above_hull_meV_per_atom": 12, "magnetic_order": "none"}, "notes_on_the_results": {"notes": ["VASP then ran DD-RSH-CAM on three of the defect's structures and on the perfect cell, with the atoms held. Those are the states that were stable in r²SCAN or might become so, and the hybrid hasn't tested any other charge. The valence-band top is the perfect cell's highest level, moved by r²SCAN's step from its k-point to the true top, and the gap of 4.6 eV is DD-RSH-CAM's by our DFT code. DD-RSH-CAM's share of exact exchange falls from 100% at short range to 18% at long range, which is the inverse of the crystal's electronic permittivity, and is half way between at 0.3 Å. In our tests DD-RSH-CAM gives Cu₂O its measured gap, but makes those of CuCl, CuBr and CuI 0.5 to 0.8 eV too wide.", "As the Fermi level rises through the gap, the defect's charge goes from +1 to −1. (+1/−1) lies 3.54 eV above the valence-band top and 1.07 eV below the conduction-band bottom. It takes more than one electron at once (negative U), and there the charge 0 lies 0.16 eV higher.", "Counting from the valence-band top, the study from r²SCAN's energies, in HSE06's gap of 3.6 eV, has (+1/−1) at 2.70 eV. That puts (+1/−1) 0.90 eV below HSE06's conduction-band bottom.", "At a charge of +1, it has 6 O at 2.11 Å, where Sc had 6 O at 2.12 Å. At a charge of −1, it has 6 O at 2.10 to 2.25 Å, where Sc had 6 O at 2.12 Å, and lies 0.4 Å off the site."]}, "run_times": {"this_property": ["Our DFT code, r²SCAN DFPT permittivity and Born charges with their ground state (4 atoms, 338 k-points, further k-points of its own for the field's response): 11 s on 4 vCPUs (AMD EPYC).", "Our DFT code, RPA@r²SCAN dielectric matrix at one q-point with its ground state (4 atoms, 16 k-points, 456 empty bands, 150 eV screening cutoff): 5 s on 4 vCPUs (AMD EPYC).", "Our DFT code, DD-RSH-CAM single point (4 atoms, 196 k-points): 12 s on 16 vCPUs (AMD EPYC).", "Our DFT code, DD-RSH-CAM's screened stand-in single point with band energies, 2 runs (4 atoms, 196 k-points): 19 s (bands at 1 k-point) and 20 s (bands at 3 k-points) on 16 vCPUs (AMD EPYC).", "Our DFT code, r²SCAN single point (4 atoms, 196 k-points): 3 s on 4 vCPUs (AMD EPYC).", "Our DFT code, HSE06 single point with band energies, 2 runs (4 atoms, 196 k-points): 7 s (bands at 1 k-point) and 23 s (bands at 3 k-points) on 16 vCPUs (AMD EPYC).", "Our DFT code, r²SCAN single point with band energies (4 atoms, 432 k-points, bands at 4 k-points): 3 s on 4 vCPUs (AMD EPYC).", "Our DFT code, r²SCAN DFPT Γ-point phonons, permittivity and Born charges with their ground state (4 atoms, 338 k-points, further k-points of its own for the field's response): 13 s on 4 vCPUs (AMD EPYC).", "pydefect, finite-size charge corrections, 9 runs: 2 to 3 s each on 4 vCPUs, summing to 21 s.", "Its runs, timed or not, include those on the perfect crystal, and the semilocal search for the defect's structures."]}}